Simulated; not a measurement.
{"title": "On β-ZrF₄(100), Zn(CH₃)₂ hands one CH₃ to one Zr atom, and leaves with one of the surface's halogen atoms", "sort": "barrier of a ligand exchange", "process": "A model of a step in thermal atomic layer etching. Materials and reagents are varied systematically, so this pair needn't be a known or workable etch.", "equation": "F* + Zn(CH₃)₂ → CH₃* + ZnF(CH₃)", "notation": "A star marks what is bound to the surface. Each gas is the one written molecule, though some would condense or form dimers, as those of Al and Ga do strongly.", "surface": "β-ZrF₄(100). The reacting atom is one of the top Zr atoms, chosen for its low coordination. It starts with 6 F as neighbours, of which 1 F is terminal. Only paths that hand the ligand to that atom were searched.", "series": [{"series": "On fluorides and fluorinated surfaces, Zn(CH₃)₂ hands one CH₃ to a metal atom, and leaves with one of the surface's halogen atoms", "what_changes": "the surface", "here": "β-ZrF₄(100)"}, {"series": "On surfaces of ZrF₄, Zn(CH₃)₂ hands one CH₃ to a metal atom, and leaves with one of the surface's halogen atoms", "what_changes": "the face or the site", "here": "β-ZrF₄(100)"}, {"series": "On β-ZrF₄(100), a reagent hands one CH₃ to one Zr atom, and leaves with one of the surface's halogen atoms", "what_changes": "the reagent", "here": "Zn(CH₃)₂"}, {"series": "On β-ZrF₄(100), ZnL₂ hands one L to one Zr atom, and leaves with one of the surface's halogen atoms", "what_changes": "the ligand L", "here": "CH₃"}], "method": {"slab": "The slab was cut from the crystal, at r²SCAN+rVV10's lattice, as a stoichiometric and nonpolar one whose ending the learned potential PET-MAD chose. Both its sides were relaxed in r²SCAN+rVV10 before its lowest atoms were held. For this record DFT relaxed all but the 54 held atoms of the slab's 160 (Zr₃₂F₁₂₈), in a periodic cell of 12.59 by 12.59 Å at 75° (1.54 nm²) that is 30 Å high.", "dft": "Plane-wave PAW DFT, with a cutoff of 570 eV (around which the plane waves fade out), the Γ point alone, Gaussian smearing of 0.02 eV and a dipole correction. Each gas is one molecule in a box, at the same cutoff. Structures were converged on r²SCAN+rVV10's own forces, to 0.03 eV/Å unless a doubt says otherwise, by our optimiser, in which a learned potential only chooses the next point. Each energy is then a single point with a search for lower electronic states, magnetic ones included. The values in HSE06-D3(BJ), rev-vdW-DF2, RPBE and ωB97M-V are such single points on r²SCAN+rVV10's structures, and not those methods' own minima or saddles. RPBE has no dispersion term, so can put a state that dispersion binds, as it does a large adsorbed molecule, far too high.", "search": "Paths were searched with the potential PET-MAD (PET-MAD-S 1.6, learned from r²SCAN without spin), with D3(BJ) added. From 30 choices of reacting atoms it relaxed 280 poses with the bonds half made, tried to climb from 52 of them to saddles, and drove the bonds from 20 other starts, and found 42 paths, repeats included. The choices were of these sorts: Zn goes to a terminal F of the same Zr atom; Zn goes to a terminal F that isn't bonded to that Zr atom; Zn goes to a bridging F of the same Zr atom; Zn goes to a bridging F that isn't bonded to that Zr atom. 3 of the lowest paths were then tried in DFT. The record gives one that runs downhill from the gas if there is one, and otherwise the lowest, preferring those without side reactions. Each saddle has a negative curvature in DFT, and was followed down on both sides. A lower path, or another reaction altogether, may exist. Any barrier between the gas and the path's start wasn't searched for in DFT. Where a path's products lie above its saddle, it was ranked mostly by their energy in the potential. The potential also searched for deeper bound states, from about 30 starts in which the ligand had already passed. In r²SCAN+rVV10, none had a rise to the products over 0.1 eV above the path's largest. DFT relaxed the adsorbed complex from a given start, which came from the matching slab of Hf.", "zero_point_terms": "They are harmonic, from the vibrations of 16 atoms at and around the reacting bonds, with all the others held.", "warnings": "The optimiser's points go through the program's interface for dynamics, which can warn of a trajectory's energy whenever the search jumps to an unrelated structure. A real change of electronic state at a given structure shows against its single point, and is then listed as a doubt."}, "known_errors": ["This sort missed our check against the temperatures at which chlorosilanes begin to exchange Cl for F on fluoride powders, which tests only an order. Over 14 cases, the path's highest point over the free reagent in r²SCAN+rVV10 put 16 of 22 like pairs (73%) in the measured order, where the mark was 75% and chance gives 50%. No other reagent or sort of surface was tested. Si(CH₃)₄, which doesn't react, lay above SiCl₄ on 5 of the 5 fluorides that have both values, where the mark was 5 of 6. No single step's measured barrier was found.", "A search with twice the effort and another seed led DFT to a highest saddle or a product over 0.1 eV lower in 8 of 28 repeated cases (by up to 1.19 eV), and to another sort of outcome in 3. On bare oxides alone, it found a lower one in 4 of 7. A finer k-mesh changed 14 cases' energies by 0.003 eV on average (0.4% of their mean size), and by at most 0.01.", "Molecules and crystals passed our check of the changes between like cases, against measured or tabulated enthalpies, which include the vibrations that these energies lack. r²SCAN+rVV10's mean errors, with their shares of the enthalpies' mean size, were 0.17 eV (5%) for 19 sublimations of halides, 0.10 eV (9%) for 13 gaseous dimers and adducts, 0.31 eV (33%) for 9 gas reactions that each exchange two to four F for Cl (half of it from InF₃ alone) and 0.33 eV (35%) for 4 reactions that form gaseous acetylacetonates. In the first two groups its values mostly lie above the enthalpies. On r²SCAN+rVV10's structures the four shares were 4, 8, 50 and 52% in HSE06-D3(BJ); 11, 10, 39 and 46% in rev-vdW-DF2; 43, 42, 41 and 53% in RPBE; 4, 5, 35 and 24% in ωB97M-V.", "Energies are electronic ones, extrapolated to no smearing, with no zero-point, thermal or entropy terms and no spin–orbit coupling. They hold for this slab and coverage, and the slab's size wasn't varied for this case."], "doubts": ["Some of these results are doubtful; see the notes after them."], "reacting_bonds": {"site_and_mechanism": "Zn goes to a terminal F of the same Zr atom", "bonds_to_form": ["C166–Zr25", "Zn161–F143"], "bonds_to_break": ["Zn161–C166"], "bonds_free_to_break_or_stay": ["F143–Zr25"]}, "outcome": "One saddle was found on the path. The step's largest rise is from the adsorbed complex to the products apart.", "values": [{"quantity": "barrier, for a part of the step", "definition": "The energy of the saddle less that of the adsorbed complex. The path itself starts 0.14 eV above the latter, and no barrier between those two was calculated.", "eV": {"r²SCAN+rVV10": 0.21, "HSE06-D3(BJ)": 0.25, "rev-vdW-DF2": 0.29, "RPBE": 0.24, "ωB97M-V": 0.24}, "agreement": "The slab's 4 methods with dispersion span 0.08 eV, or 38% of r²SCAN+rVV10's value.", "zero_point_term_to_add_eV": {"r²SCAN+rVV10": -0.02}}, {"quantity": "saddle's energy from the gas, for a part of the step", "definition": "The energy of the saddle less that of the reactants apart. It's negative where the saddle lies below the gas's level.", "eV": {"r²SCAN+rVV10": -0.59, "HSE06-D3(BJ)": -0.48, "rev-vdW-DF2": -0.24, "RPBE": 0.6, "ωB97M-V": -0.51}, "agreement": "The slab's 4 methods with dispersion agree on the sign, and span 0.35 eV, or 59% of r²SCAN+rVV10's value. RPBE, without dispersion, has the opposite sign to r²SCAN+rVV10.", "zero_point_term_to_add_eV": {"r²SCAN+rVV10": 0.06}}, {"quantity": "reverse barrier, for a part of the step", "definition": "The energy of the saddle less that of the path's end.", "eV": {"r²SCAN+rVV10": 0.13, "HSE06-D3(BJ)": 0.18, "rev-vdW-DF2": 0.06, "RPBE": -0.03, "ωB97M-V": 0.17}, "agreement": "The slab's 4 methods with dispersion span 0.12 eV, or 92% of r²SCAN+rVV10's value.", "zero_point_term_to_add_eV": {"r²SCAN+rVV10": 0.02}}, {"quantity": "largest rise", "definition": "Each method's own largest rise from one state to a later one, between the reactants and the products, among the states that it calculated. In r²SCAN+rVV10 it's from the adsorbed complex to the products apart.", "eV": {"r²SCAN+rVV10": 2.04, "HSE06-D3(BJ)": 1.91, "rev-vdW-DF2": 1.79, "RPBE": 1.38, "ωB97M-V": 2.0}, "agreement": "The slab's 4 methods with dispersion span 0.25 eV, or 12% of r²SCAN+rVV10's value.", "zero_point_term_to_add_eV": {"r²SCAN+rVV10": -0.09}}, {"quantity": "adsorption energy", "definition": "The energy of the adsorbed complex less that of the reactants apart. It's negative where the gas binds, before it reacts. Only places near the reacting sites were searched.", "eV": {"r²SCAN+rVV10": -0.81, "HSE06-D3(BJ)": -0.72, "rev-vdW-DF2": -0.53, "RPBE": 0.36, "ωB97M-V": -0.76}, "agreement": "The slab's 4 methods with dispersion agree on the sign, and span 0.28 eV, or 35% of r²SCAN+rVV10's value. RPBE, without dispersion, has the opposite sign to r²SCAN+rVV10.", "zero_point_term_to_add_eV": {"r²SCAN+rVV10": 0.07}}, {"quantity": "reaction energy", "definition": "The energy of the products apart less that of the reactants apart. It's negative where the step releases energy. The surface after was relaxed from this path's end, and may not be in its lowest form.", "eV": {"r²SCAN+rVV10": 1.24, "HSE06-D3(BJ)": 1.19, "rev-vdW-DF2": 1.26, "RPBE": 1.38, "ωB97M-V": 1.25}, "agreement": "The slab's 4 methods with dispersion agree on the sign, and span 0.07 eV, or 6% of r²SCAN+rVV10's value. RPBE, without dispersion, has the same sign as r²SCAN+rVV10.", "zero_point_term_to_add_eV": {"r²SCAN+rVV10": -0.02}}, {"quantity": "reaction energy before anything leaves", "definition": "The energy of the path's end less that of the reactants apart.", "eV": {"r²SCAN+rVV10": -0.72, "HSE06-D3(BJ)": -0.66, "rev-vdW-DF2": -0.3, "RPBE": 0.63, "ωB97M-V": -0.69}, "agreement": "The slab's 4 methods with dispersion agree on the sign, and span 0.42 eV, or 58% of r²SCAN+rVV10's value. RPBE, without dispersion, has the opposite sign to r²SCAN+rVV10.", "zero_point_term_to_add_eV": {"r²SCAN+rVV10": 0.03}}, {"quantity": "desorption energy of what leaves", "definition": "The energy of the products apart less that of the path's end. It includes the surface's relaxation afterwards, and no barrier to it was searched for.", "eV": {"r²SCAN+rVV10": 1.96, "HSE06-D3(BJ)": 1.84, "rev-vdW-DF2": 1.56, "RPBE": 0.76, "ωB97M-V": 1.93}, "agreement": "The slab's 4 methods with dispersion agree on the sign, and span 0.40 eV, or 20% of r²SCAN+rVV10's value. RPBE, without dispersion, has the same sign as r²SCAN+rVV10.", "zero_point_term_to_add_eV": {"r²SCAN+rVV10": -0.05}}], "notes": ["Where two minima follow each other on the path, the saddle between them wasn't located. They can differ in conformation or in bonding.", "No rate is given, since the barrier or the vibrations that were calculated don't support one."], "states": {"about": "All of these are r²SCAN+rVV10's, unless a key names another method. An atom's number is its place in the cell, and a bonded neighbour is any atom within about 1.3 times the sum of the covalent radii, which at a saddle can be a mere contact. Energies count from the surface before the step, with any arriving gas far away. An imaginary wavenumber is from DFT's curvature along a direction that the optimiser's model gave, so its size is a lower limit. Stiff vibrations are the harmonic ones above 1300 cm⁻¹, of the atoms around the reacting bonds alone. A slab's gap and edges are those of the whole thin slab at its k-points, surface states and underside included, so they aren't the material's own. Where a molecule has no bound empty level, its LUMO is a state of its box. The dipole is the whole cell's, and is positive where its positive end is on top.", "in_order": [{"state": "the surface before the step", "is": "a minimum", "lengths_Å": {"F143–Zr25": 1.88}, "bonded_neighbours_Å": {"Zr25": "F143 1.88, F133 2.02, F110 2.03, F119 2.04, F124 2.05, F116 2.12", "F143": "Zr25 1.88"}, "bader_charges_e": {"Zr25": 2.88, "F143": -0.65}, "gap_eV": {"r²SCAN+rVV10": 5.56, "HSE06-D3(BJ)": 7.06}, "band_edges_from_the_vacuum_eV": {"r²SCAN+rVV10": {"highest_filled": -10.82, "lowest_empty": -5.26}, "HSE06-D3(BJ)": {"highest_filled": -11.98, "lowest_empty": -4.92}}, "dipole_e_Å": 0.01}, {"state": "the arriving gas", "is": "a molecule of ZnC₂H₆", "lengths_Å": {"Zn161–C166": 1.91}, "bonded_neighbours_Å": {"Zn161": "C166 1.91, C162 1.91", "C166": "H168 1.09, H167 1.09, H169 1.09, Zn161 1.91"}, "bader_charges_e": {"Zn161": 0.8, "C166": -0.37}, "homo_lumo_gap_eV": {"r²SCAN+rVV10": 5.91, "HSE06-D3(BJ)": 6.18}}, {"state": "the adsorbed complex", "is": "a minimum off the path, the lowest that was found with the gas whole, which may lie at another site", "energy_eV": -0.81, "lengths_Å": {"Zn161–C166": 1.9, "C162–Zr25": 2.71, "H165–Zr25": 2.49}, "bonded_neighbours_Å": {"Zr25": "F143 1.88, F110 2.07, F133 2.07, F119 2.08, F124 2.10, F116 2.12, C162 2.71", "Zn161": "C166 1.90, C162 1.97", "C162": "H164 1.08, H163 1.09, H165 1.09, Zn161 1.97, Zr25 2.71", "H165": "C162 1.09", "C166": "H168 1.09, H167 1.09, H169 1.09, Zn161 1.90"}, "bader_charges_e": {"Zr25": 2.85, "Zn161": 0.88, "C162": -0.45, "H165": 0.01, "C166": -0.35, "sum over the atoms from the gas": 0.16}, "gap_eV": {"r²SCAN+rVV10": 2.24, "HSE06-D3(BJ)": 3.08}, "dipole_e_Å": 0.34, "other_bonds_since_the_reactants": "Zr25–C162 formed"}, {"state": "the path's start", "is": "a minimum", "energy_eV": -0.66, "lengths_Å": {"C166–Zr25": 2.61, "Zn161–F143": 2.44, "Zn161–C166": 1.99, "F143–Zr25": 1.92}, "bonded_neighbours_Å": {"Zr25": "F143 1.92, F133 2.05, F119 2.07, F110 2.08, F116 2.10, F124 2.10, H168 2.36, C166 2.61", "F143": "Zr25 1.92", "Zn161": "C162 1.90, C166 1.99", "C166": "H169 1.09, H167 1.10, H168 1.10, Zn161 1.99, Zr25 2.61"}, "bader_charges_e": {"Zr25": 2.85, "F143": -0.69, "Zn161": 0.91, "C166": -0.52, "sum over the atoms from the gas": 0.17}, "gap_eV": {"r²SCAN+rVV10": 2.69, "HSE06-D3(BJ)": 3.55}, "dipole_e_Å": 0.41, "other_bonds_since_the_reactants": "Zr25–H168 formed"}, {"state": "the saddle", "is": "a saddle", "energy_eV": -0.59, "lengths_Å": {"C166–Zr25": 2.48, "Zn161–F143": 2.14, "Zn161–C166": 2.06, "F143–Zr25": 1.97}, "angles_deg": {"Zn161–C166–Zr25": 83, "F143–Zr25–C166": 85, "C166–Zn161–F143": 92, "Zr25–F143–Zn161": 95}, "imaginary_wavenumber_per_cm": 28, "bonded_neighbours_Å": {"Zr25": "F143 1.97, F133 2.06, F110 2.07, F119 2.07, F116 2.10, F124 2.11, H168 2.37, C166 2.48", "F143": "Zr25 1.97, Zn161 2.14", "Zn161": "C162 1.91, C166 2.06, F143 2.14", "C166": "H169 1.09, H167 1.10, H168 1.10, Zn161 2.06, Zr25 2.48"}, "bader_charges_e": {"Zr25": 2.83, "F143": -0.72, "Zn161": 0.96, "C166": -0.55}, "gap_eV": {"r²SCAN+rVV10": 2.71, "HSE06-D3(BJ)": 3.58}, "dipole_e_Å": 0.53, "other_bonds_since_the_reactants": "Zr25–H168 formed"}, {"state": "intermediate 1", "is": "a minimum", "energy_eV": -0.62, "lengths_Å": {"C166–Zr25": 2.4, "Zn161–F143": 2.09, "Zn161–C166": 2.14, "F143–Zr25": 1.99}, "other_bonds_since_the_reactants": "F142–Zn161 formed"}, {"state": "the path's end", "is": "a minimum", "energy_eV": -0.72, "lengths_Å": {"C166–Zr25": 2.21, "Zn161–F143": 1.91, "Zn161–C166": 3.53, "F143–Zr25": 2.08}, "bonded_neighbours_Å": {"Zr25": "F119 2.07, F133 2.08, F143 2.08, F110 2.10, F116 2.12, F124 2.19, C166 2.21", "F143": "Zn161 1.91, Zr25 2.08", "Zn161": "C162 1.90, F143 1.91, F142 2.07", "C166": "H167 1.09, H168 1.10, H169 1.10, Zr25 2.21"}, "bader_charges_e": {"Zr25": 2.74, "F143": -0.75, "Zn161": 1.08, "C166": -0.46}, "gap_eV": {"r²SCAN+rVV10": 2.56, "HSE06-D3(BJ)": 3.59}, "dipole_e_Å": 0.47, "other_bonds_since_the_reactants": "F142–Zn161 formed"}, {"state": "the surface after the step", "is": "a minimum", "lengths_Å": {"C166–Zr25": 2.17}, "stiff_vibrations_per_cm": [1389, 1402, 2978, 3059, 3098], "bonded_neighbours_Å": {"Zr25": "F133 2.03, F119 2.03, F124 2.06, F110 2.06, F116 2.15, C166 2.17", "C166": "H168 1.09, H169 1.10, H167 1.10, Zr25 2.17"}, "bader_charges_e": {"Zr25": 2.72, "C166": -0.54}, "gap_eV": {"r²SCAN+rVV10": 2.81, "HSE06-D3(BJ)": 3.87}, "band_edges_from_the_vacuum_eV": {"r²SCAN+rVV10": {"highest_filled": -7.85, "lowest_empty": -5.04}, "HSE06-D3(BJ)": {"highest_filled": -8.56, "lowest_empty": -4.69}}, "dipole_e_Å": 0.19}, {"state": "the leaving gas", "is": "a molecule of ZnCH₃F", "lengths_Å": {"Zn161–F143": 1.73}, "stiff_vibrations_per_cm": [1452, 1453, 3039, 3124, 3126], "bonded_neighbours_Å": {"F143": "Zn161 1.73", "Zn161": "F143 1.73, C162 1.89"}, "bader_charges_e": {"F143": -0.72, "Zn161": 1.01}, "homo_lumo_gap_eV": {"r²SCAN+rVV10": 6.9, "HSE06-D3(BJ)": 7.4}}]}, "structures": {"about": "Positions in Å of the reacting groups and the atoms that hold them, with the vacuum along +z. The minima and saddles are r²SCAN+rVV10's. The slab is periodic in its plane, so two bonded atoms may be printed a cell apart.", "the path's start": "Zr25 15.19 11.89 17.93; F110 17.03 10.94 18.17; F116 15.98 12.85 16.25; F119 13.27 11.66 17.20; F124 15.26 10.36 16.49; F133 14.29 13.71 18.23; F142 17.21 8.36 18.55; F143 14.61 10.84 19.43; Zn161 16.55 11.68 20.66; C162 16.78 10.36 22.01; H163 16.42 9.40 21.64; H164 17.84 10.26 22.26; H165 16.23 10.61 22.92; C166 16.67 13.31 19.53; H167 17.72 13.40 19.85; H168 16.79 13.53 18.46; H169 16.12 14.15 19.96", "the saddle": "Zr25 15.17 11.82 17.93; F110 17.13 11.17 18.01; F116 16.00 12.90 16.33; F119 13.26 11.78 17.13; F124 15.29 10.44 16.34; F133 14.44 13.71 18.29; F142 17.16 8.81 18.90; F143 14.47 10.21 18.82; Zn161 15.64 10.45 20.60; C162 15.57 8.97 21.81; H163 15.20 8.10 21.27; H164 16.58 8.75 22.18; H165 14.92 9.17 22.66; C166 16.02 12.43 20.18; H167 16.90 12.28 20.82; H168 16.48 13.10 19.43; H169 15.31 13.04 20.73", "the path's end": "Zr25 15.17 11.83 17.98; F110 17.14 11.13 18.08; F116 16.08 12.95 16.42; F119 13.22 11.71 17.31; F124 15.32 10.43 16.30; F133 14.43 13.77 18.22; F142 17.06 8.66 18.79; F143 14.63 9.96 18.73; Zn161 15.33 8.65 19.92; C162 15.14 7.52 21.44; H163 14.66 6.60 21.12; H164 16.12 7.29 21.85; H165 14.53 8.01 22.20; C166 15.58 12.17 20.12; H167 16.12 11.36 20.63; H168 16.17 13.09 20.25; H169 14.62 12.33 20.63"}, "notes_on_the_results": {"doubts": ["Zn161–C166 parted between intermediate 1 and the path's end, where no saddle was located, so the saddles given are those of other parts of the step.", "At the saddle none of the step's own bonds is clearly forming or breaking: each is either well beyond a bond's length or little changed by the unstable mode, in which F142 moves most. So it's either a very loose saddle or that of another motion on the way, such as a group's turning. Values that rest on it are this path's, and a better path may lie lower."]}, "run_times": ["search for a molecule's low forms with the learned potential OrbMol-v2, 2 runs (6 to 9 atoms): 13 to 14 s each on 8 vCPUs (AMD EPYC, Intel Xeon).", "search for the step's paths with the learned potential PET-MAD and D3(BJ) (169 atoms): 8,883 s on 16 vCPUs (Intel Xeon).", "r²SCAN+rVV10 relaxation, with the learned potential PET-MAD choosing the steps, 15 runs (160 to 169 atoms): 44 to 452 s each on 16 vCPUs (AMD EPYC, Intel Xeon, Intel Xeon 6975P-C).", "r²SCAN+rVV10 single point, with a search for lower electronic states, 19 runs (160 to 169 atoms): 111 to 363 s each on 16 vCPUs (AMD EPYC, AMD EPYC 9755, Intel Xeon, Intel Xeon 6975P-C).", "r²SCAN+rVV10 relaxation of a molecule in the DFT code, with the learned potential PET-MAD choosing the steps, 3 runs (6 to 9 atoms): 24 to 36 s each on 8 vCPUs (AMD EPYC).", "r²SCAN+rVV10 single point of a molecule in the DFT code, with a search for lower electronic states, 5 runs (6 to 9 atoms): 26 to 43 s each on 8 vCPUs (AMD EPYC).", "r²SCAN+rVV10 search for saddles and their ends in the DFT code, with the learned potential PET-MAD choosing the steps (169 atoms): 5,827 s on 16 vCPUs (Intel Xeon).", "rev-vdW-DF2 single point of a molecule in the DFT code, with a search for lower electronic states, 4 runs (6 to 9 atoms): 17 to 29 s each on 8 vCPUs (AMD EPYC, Intel Xeon).", "RPBE single point of a molecule in the DFT code, with a search for lower electronic states, 4 runs (6 to 9 atoms): 10 to 16 s each on 8 vCPUs (AMD EPYC, Intel Xeon).", "HSE06-D3(BJ) single point of a molecule in the DFT code, with a search for lower electronic states, 4 runs (6 to 9 atoms): 28 to 40 s each on 8 vCPUs (AMD EPYC, Intel Xeon).", "ωB97M-V single point of a molecule in the DFT code, with a search for lower electronic states, 2 runs (6 to 9 atoms): 78 to 161 s each on 8 vCPUs (Intel Xeon).", "rev-vdW-DF2 single point, with a search for lower electronic states, 4 runs (160 to 169 atoms): 52 to 172 s each on 16 vCPUs (AMD EPYC, AMD EPYC 9755).", "RPBE single point, with a search for lower electronic states, 4 runs (160 to 169 atoms): 42 to 139 s each on 16 vCPUs (AMD EPYC, AMD EPYC 9755).", "HSE06-D3(BJ) single point, with a search for lower electronic states, 3 runs (160 to 163 atoms): 20 to 26 s each on one H200.", "ωB97M-V single point, with a search for lower electronic states, 3 runs (160 to 163 atoms): 55 to 64 s each on one H200.", "rev-vdW-DF2 single points on 4 structures in the DFT code, with a search for lower electronic states (169 atoms): 402 s on 16 vCPUs (AMD EPYC).", "RPBE single points on 4 structures in the DFT code, with a search for lower electronic states (169 atoms): 380 s on 16 vCPUs (AMD EPYC).", "HSE06-D3(BJ) single points on 4 structures in the DFT code, with a search for lower electronic states (169 atoms): 92 s on one H100.", "ωB97M-V single points on 4 structures in the DFT code, with a search for lower electronic states (169 atoms): 237 s on one H100.", "r²SCAN+rVV10 force constants by finite differences in the DFT code, 6 runs (160 to 169 atoms): 465 to 3,321 s each on 16 vCPUs (AMD EPYC, Intel Xeon, Intel Xeon 6975P-C).", "r²SCAN+rVV10 force constants by finite differences in the DFT code, 2 runs (6 to 9 atoms): 171 to 254 s each on 8 vCPUs (Intel Xeon).", "search for bound states with the learned potential PET-MAD and D3(BJ), 2 runs (169 atoms): 453 to 609 s each on 16 vCPUs (AMD EPYC).", "HSE06-D3(BJ) single point, with a search for lower electronic states (169 atoms): 31 s on one H100.", "ωB97M-V single point, with a search for lower electronic states (169 atoms): 60 s on one H100.", "search for low forms with the learned potential PET-MAD and D3(BJ) (163 atoms): 2,738 s on 16 vCPUs (AMD EPYC).", "r²SCAN+rVV10 relaxation of a molecule in the DFT code, with the learned potential OrbMol-v2 choosing the steps, 2 runs (6 to 9 atoms): 19 to 20 s each on 16 vCPUs (AMD EPYC).", "a run of the DFT code that needed more memory, 2 runs (6 to 9 atoms): 49 to 50 s each on 8 vCPUs (AMD EPYC).", "ωB97M-V single point of a molecule in the DFT code, with a search for lower electronic states, 2 runs (6 to 9 atoms): 17 to 18 s each on one H200."]}